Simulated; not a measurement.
{"formula": "Ba2Sr3Zn7", "space_group": "P-62m", "property": "a calculation that gave no result", "of": {"calculation": "magnetocrystalline anisotropy", "settings": {"functional": "r2SCAN", "self-consistent": false}}, "method": {"name": "magnetocrystalline anisotropy, for the crystal as relaxed in r²SCAN", "program": "dft"}, "caution": "The crystal's structure or ground state is in some doubt; see the notes after the results.", "structure": {"cell": {"a": 9.767, "c": 4.43}, "sites": [["Ba", "2c", "1/3", "2/3", 0], ["Sr", "3g", 0.2521, 0, 0.5], ["Zn", "1a", 0, 0, 0], ["Zn", "3f", 0.7257, 0, 0], ["Zn", "3g", 0.6034, 0, 0.5]], "relaxed_in": "r²SCAN", "starting_structure": "a calculated one, made by putting other elements into a structure from the Materials Project or the Crystallography Open Database and relaxing it with the learned potential PET-OMat"}, "ground_state": {"method": "r²SCAN", "program": "dft", "energy_above_hull_meV_per_atom": 20, "magnetic_order": "ferromagnetic", "kind_of_order_is_decided_in_this_method": false}, "notes_on_the_results": {"notes": ["The anisotropy is not settled, since the spins' response to spin–orbit coupling could not be solved.", "The remaining notes are on the crystal's structure and ground state.", "The magnetic order is undecided, since no order with opposed spins was tried. DFT often gives a metal weak moments that the real one lacks, so this one's may not be real."]}, "run_times": {"this_calculation": ["r²SCAN single point with force-theorem magnetic anisotropy, stopped by an error (12 atoms, 144 k-points, spin-polarised): 2.3 min on 16 vCPUs (AMD EPYC)."]}}